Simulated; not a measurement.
{"formula": "Ag2CuVTe4", "space_group": "P-42m", "property": "Seebeck coefficient against doping and temperature", "of": {"carriers": "holes"}, "method": {"name": "Boltzmann equation at a constant relaxation time, on r²SCAN's bands with spin–orbit coupling and without rVV10", "program": "The DFT code and BoltzTraP2 26.3.1", "known_error": "In our tests on 18 doped crystals with gaps under 1 eV in r²SCAN, it missed 76 measured coefficients by 24 μV/K in the median, and nine in ten by under 100."}, "notes": ["BoltzTraP2 interpolated the bands from 214 k-points that symmetry leaves distinct, and misses further points near the edges by about 1 meV.", "The undoped values hang on the gap, and the coefficient above all on the assumption that electrons and holes have the same relaxation time. At 300 K they hold only for a perfect crystal, since a real one's defects can outnumber so few carriers. At 300 K the coefficient can be tens of μV/K off, since the sums count no state over 18 kT from the Fermi level.", "Each mass is that of one parabolic band with as many holes and the same conductivity or Seebeck coefficient. Those are of the holes alone, and count the undoped crystal's own among them.", "The values without an axis are for grains of all orientations side by side.", "While one sign of carrier conducts, the coefficient depends on how the relaxation time changes with energy, and not on its length. The second set of values has scattering in proportion to the density of states, which in doped crystals missed measurements by more, nearly always falling short, and sometimes had the wrong sign.", "Doping only moves the Fermi level in the static crystal's bands, which is crude at 10²¹ per cm³. Phonon drag and polarons are left out, and whether the crystal can be so doped or so heated isn't calculated.", "The remaining notes are on the crystal's structure and ground state.", "r²SCAN+rVV10 puts Cu's and Ag's filled d levels too high, so such a compound's gap is typically 0.6 to 1.1 eV too narrow, and can close."], "caution": "Some of these results are doubtful; see the notes after them.", "structure": {"cell": {"a": 6.275, "c": 5.911}, "sites": [["Ag", "2e", 0.5, 0, 0], ["Cu", "1b", 0.5, 0.5, 0.5], ["V", "1d", 0.5, 0.5, 0], ["Te", "4n", 0.2643, 0.2643, 0.2625]], "relaxed_in": "r²SCAN+rVV10", "starting_structure": "a calculated one, made by putting other elements into a structure from the Materials Project or the Crystallography Open Database and relaxing it with the learned potential PET-OMat"}, "values": {"net_doping_per_cm3": [1e+18, 1e+19, 1e+20, 1e+21], "seebeck_coefficient_microvolt_per_K": {"300 K": [448, 257, 115, 41], "600 K": [452, 374, 201, 76], "900 K": [288, 322, 256, 104]}, "seebeck_coefficient_with_scattering_by_density_of_states_microvolt_per_K": {"300 K": [379, 189, 47, 7], "600 K": [435, 283, 112, 21], "900 K": [317, 293, 164, 36]}, "seebeck_coefficient_by_axis_microvolt_per_K": {"a": {"300 K": [448, 257, 112, 34], "600 K": [475, 369, 194, 65], "900 K": [317, 334, 246, 91]}, "c": {"300 K": [449, 261, 133, 64], "600 K": [337, 402, 236, 109], "900 K": [180, 274, 298, 140]}}, "conductivity_over_relaxation_time_1e18_per_ohm_m_s": {"300 K": [0.048, 0.48, 4.5, 34], "600 K": [0.074, 0.44, 4.2, 32], "900 K": [0.58, 0.76, 3.8, 29]}, "conductivity_over_relaxation_time_by_axis_1e18_per_ohm_m_s": {"a": {"300 K": [0.063, 0.62, 5.8, 39], "600 K": [0.092, 0.56, 5.2, 36], "900 K": [0.68, 0.92, 4.6, 32]}, "c": {"300 K": [0.019, 0.19, 1.9, 23], "600 K": [0.037, 0.2, 2.0, 24], "900 K": [0.37, 0.46, 2.2, 23]}}, "undoped_seebeck_coefficient_microvolt_per_K": {"300 K": 652, "600 K": 378, "900 K": 282}, "undoped_seebeck_coefficient_with_scattering_by_density_of_states_microvolt_per_K": {"300 K": 939, "600 K": 471, "900 K": 320}, "undoped_seebeck_coefficient_by_axis_microvolt_per_K": {"a": {"300 K": 789, "600 K": 438, "900 K": 313}, "c": {"300 K": 68, "600 K": 129, "900 K": 167}}, "undoped_conductivity_over_relaxation_time_1e18_per_ohm_m_s": {"300 K": 7e-05, "600 K": 0.05, "900 K": 0.56}, "undoped_conductivity_over_relaxation_time_by_axis_1e18_per_ohm_m_s": {"a": {"300 K": 8.5e-05, "600 K": 0.06, "900 K": 0.66}, "c": {"300 K": 4e-05, "600 K": 0.029, "900 K": 0.37}}, "undoped_carriers_of_each_sign_per_cm3": {"300 K": 1200000000000000.0, "600 K": 9.7e+17, "900 K": 1.3e+19}, "fermi_level_below_the_valence_band_top_eV": {"300 K": [-0.07, 0.0, 0.1, 0.31], "600 K": [-0.18, -0.08, 0.06, 0.3], "900 K": [-0.16, -0.14, 0.01, 0.27]}, "conductivity_mass_in_electron_masses": {"300 K": [0.58, 0.59, 0.63, 0.83], "600 K": [0.64, 0.65, 0.68, 0.88], "900 K": [0.74, 0.74, 0.76, 0.97]}, "seebeck_mass_in_electron_masses": {"300 K": [0.7, 0.72, 0.92, 1.4], "600 K": [0.93, 0.94, 1.0, 1.3], "900 K": [1.1, 1.1, 1.1, 1.3]}, "highest_power_factor_over_relaxation_time_1e10_W_per_m_K2_s": {"300 K": 6.9, "600 K": 21, "900 K": 35}, "doping_at_that_power_factor_per_cm3": {"300 K": 3e+20, "600 K": 4e+20, "900 K": 5e+20}, "seebeck_coefficient_at_that_power_factor_microvolt_per_K": {"300 K": 75, "600 K": 117, "900 K": 146}, "with_a_coefficient_of_at_least_100_microvolt_per_K": {"highest_power_factor_over_relaxation_time_1e10_W_per_m_K2_s": {"300 K": 6.3}, "doping_at_that_power_factor_per_cm3": {"300 K": 1e+20}, "seebeck_coefficient_at_that_power_factor_microvolt_per_K": {"300 K": 101}}, "gap_of_these_bands_eV": 0.57}, "ground_state": {"method": "r²SCAN+rVV10", "program": "dft", "energy_above_hull_meV_per_atom": 63, "magnetic_order": "none"}, "notes_on_the_results": {"notes": ["The undoped crystal's own electrons and holes change the coefficient by 10 μV/K or more up to 10¹⁸ per cm³ at 600 K and up to 10¹⁹ at 900 K, and the second set's often at heavier doping and lower temperature too. Those values hang on the gap, and on giving electrons and holes the same relaxation time. r²SCAN usually makes a gap too narrow.", "The bands have a gap of 0.57 eV, against a gap of 0.62 eV without spin–orbit coupling.", "Within 0.3 eV of their top, the valence bands have maxima at A (one valley) and at A (one valley, 0.10 eV lower). Valleys with a barrier of under 15 meV between them count as one.", "The highest power factor is sought among the dopings of 10¹⁷ to 10²¹ per cm³ that give the coefficient the carriers' own sign, and leave the Fermi level within 0.5 eV of the gap. At 300 K its coefficient is under 100 μV/K in size, so the carriers' own conduction of heat would leave a poor thermoelectric.", "The remaining notes are on the crystal's structure and ground state.", "The crystal's relaxation began in space group Cmm2 with 8 atoms in the primitive cell, and ended within 0.03 Å of the higher symmetry of space group P-42m."]}, "run_times": {"this_property": ["r²SCAN single point, 2 runs (8 atoms): 11 s (36 k-points) and 19 s (180 k-points) on 4 vCPUs (AMD EPYC).", "r²SCAN single point with band energies (8 atoms, 96 k-points, bands at 110 k-points): 19 s on 16 vCPUs (AMD EPYC).", "r²SCAN single point with band energies, 2 runs (8 atoms, 96 k-points): 13 s (bands at 12 k-points) and 27 s (bands at 44 k-points) on 4 vCPUs (AMD EPYC).", "r²SCAN+SOC single point with band energies, 3 runs (8 atoms, 96 k-points): from 15 s (bands at 39 k-points) to 2.2 min (bands at 184 k-points) on 16 vCPUs, summing to 3.1 min.", "BoltzTraP2, band interpolation and Boltzmann transport (8 atoms, 16 bands, 214 irreducible k-points): 7 s on 4 vCPUs (AMD EPYC).", "BoltzTraP2, band interpolation and search for valleys (8 atoms, 16 bands, 214 irreducible k-points): 4 s on 4 vCPUs (AMD EPYC).", "Together these used 61 vCPU-minutes."]}}